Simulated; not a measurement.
{"formula": "Ba2LuBiO6", "space_group": "Fm-3m", "property": "band gap", "method": {"name": "HSE06, without phonons or spin–orbit coupling, but for the values that name the coupling", "program": "dft", "known_error": "In our tests on 150 semiconductors to which it gave 1 to 4 eV, HSE06 missed the measured gap by 0.3 eV on average, and was up to about 1 eV too narrow in ionic ones."}, "notes": ["The change that spin–orbit coupling makes to the gap is from HSE06 made self-consistent with it."], "values": {"band_gap_eV": 3.43, "gap_type": "indirect, but nearly direct", "valence_top_at": "L", "conduction_bottom_at": "Γ", "least_direct_gap_eV": 3.45, "least_direct_gap_at": "Γ", "band_gap_with_spin_orbit_eV": 3.4, "gap_type_with_spin_orbit": "indirect", "least_direct_gap_with_spin_orbit_eV": 3.49}, "structure": {"cell": {"a": 8.532}, "sites": [["Ba", "8c", 0.25, 0.25, 0.25], ["Lu", "4a", 0, 0, 0], ["Bi", "4b", 0.5, 0.5, 0.5], ["O", "24e", 0.2547, 0, 0]], "relaxed_in": "r²SCAN", "starting_structure": "a calculated one from the Alexandria database"}, "ground_state": {"method": "r²SCAN", "program": "dft", "energy_above_hull_meV_per_atom": 0, "band_gap_eV": 2.32, "band_gap_with_spin_orbit_eV": 2.19, "magnetic_order": "none"}, "run_times": {"this_property": ["HSE06 single point with band energies, 2 runs (10 atoms): 6 s (4×4×4 k-mesh, bands at 2 k-points) and 6 s (3×3×3 k-mesh, bands at 1 k-point) on 16 vCPUs.", "HSE06+SOC single point with band energies (10 atoms, 3×3×3 k-mesh, bands at 1 k-point): 30 s on 16 vCPUs (Intel Xeon).", "Together these used 11 vCPU-minutes."]}}